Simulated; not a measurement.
{"formula": "YAcO2Se", "space_group": "P4mm", "property": "spin–orbit splittings at the band edges", "method": {"name": "r²SCAN with spin–orbit coupling", "program": "dft", "known_error": "In our tests on 11 semiconductors with no atom heavier than tellurium, r²SCAN's split-off energies were typically 5% under the measured ones (in Carrier and Wei, arXiv:cond-mat/0403409), while its gaps are usually too narrow, and its spin splittings have had only one test against measurement (Sakano et al., arXiv:1205.3005)."}, "notes": ["The bands, and so the gap, were made self-consistent with spin–orbit coupling, with no atom moved.", "Coordinates of k are in the reciprocal axes of the conventional cell.", "The remaining notes are on the crystal's structure and ground state.", "The gap in r²SCAN is typically 20 to 30% too narrow, by our tests.", "With spin–orbit coupling a gap in r²SCAN is usually too narrow, so it needn't be nearer the real one than the gap without."], "structure": {"cell": {"a": 4.192, "c": 6.45}, "sites": [["Y", "1a", 0, 0, 0], ["Ac", "1b", 0.5, 0.5, 0.3406], ["O", "2c", 0.5, 0, 0.1194], ["Se", "1a", 0, 0, 0.5661]], "relaxed_in": "r²SCAN", "starting_structure": "a calculated one from the Alexandria database"}, "values": {"r²SCAN_gap_without_the_coupling_eV": 3.44, "r²SCAN_gap_with_the_coupling_eV": 3.25, "valence_top_at": "Z", "conduction_bottom_at": "near k = (0.49, 0, 0.5)", "valence_spin_splitting_meV": 0, "valence_spin_splitting_coefficient_α_eV_Å": "under 0.05", "conduction_spin_splitting_meV": 1, "conduction_spin_splitting_coefficient_α_eV_Å": 0.09}, "ground_state": {"method": "r²SCAN", "program": "dft", "energy_above_hull_meV_per_atom": 18, "magnetic_order": "none"}, "notes_on_the_results": {"notes": ["Without the coupling, neither edge is a threefold level that lies clear of the other bands, so no split-off energy is given.", "Spins at the valence edge: the band's two branches lie within 1 meV of each other. Near Z they have no splitting that is linear in k, or one with a coefficient under 0.05 eV Å. The fit gives about 0.015, which is too small to be resolved here.", "Spins at the conduction edge: the band's two branches lie 1.4 meV apart. The edge lies 0.008 Å⁻¹ from R, where time reversal makes them meet, and under 1 meV lower than the band there. Near R they part by 2αk, with a linear coefficient α of 0.09 eV Å across [0 0 1] and next to nothing along it. The spins circle round the point at right angles to k, in Rashba's pattern. Their component along any one axis makes up at most 58% of their squared length, with each direction of k weighted by its splitting squared. The points that are equivalent to it, or nearly, have other axes, and over them all the share is 50%. Rashba's pattern makes up 99% of the spins' squared length, with the same weights."]}, "run_times": {"this_property": ["r²SCAN+SOC single point with band energies (5 atoms, 96 k-points, with a search for the band edges over many further k-points): 40 s on 16 vCPUs (AMD EPYC)."]}}